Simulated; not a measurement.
{"step": "Ni(CO)4* → Ni(CO)3* + CO*", "covered_by": "I*, 6 in the cell, or 5.2 a nm²", "face": "NiSi₂(111)", "about": "Part of a network of reactions for the thermal atomic layer deposition of NiSi2 on itself. The slab was cut from the crystal at rev-vdW-DF2's lattice (a = 5.437 Å), and is 10.9 Å thick, with its lowest 50% of atoms held and Si outermost. In rev-vdW-DF2 it had the lowest surface energy of 18 endings of 9 low-index faces that aren't polar, each in its smallest cell, at chemical potentials midway between those of the film's equilibria with its two neighbouring solids. In rev-vdW-DF2's tests of this slab with Cl, CO and an adatom, a finer k-mesh than the energies' moved an energy of adsorption by up to 0.02 eV (2.5%), a wider cell (where the site was the same) by 0.009 eV (1.1%), and more held layers by 0.01 eV (1.2%), where the percentages are of those energies' mean size.", "method": "Plane-wave PAW DFT in our DFT code. rev-vdW-DF2 made the structures and vibrations, from starts that learned potentials proposed, and r²SCAN+rVV10, optB88-vdW and RPBE are single points on those structures. optB88-vdW is close kin to rev-vdW-DF2, so their agreement shows little. RPBE has no dispersion, so it binds large fragments too weakly, to the slab and to each other. A star marks what is adsorbed. Energies are electronic, with no zero-point energy unless they say so. PET-MAD ran with D3 dispersion. The slab is Ni36Si72, with its lowest 54 atoms held, in a cell of 1.15 nm² by 30 Å, with a dipole correction. Its k-mesh is 2×2 shifted for structures and 3×3 shifted for energies, which are extrapolated from a Gaussian smearing of 0.2 eV. Each energy had a search for lower electronic states. rev-vdW-DF2's also tested for a magnet, and the other methods have spin only where it found one. In a bond or a structure the slab's atoms are marked (s) and the layer's (l), and z is from the slab's highest atom under the layer alone. Atoms count as bonded within 1.22 times the sum of their covalent radii plus 0.1 Å, and hollows of different stacking aren't told apart. Wavenumbers are with the slab held still, so by the reduced mass the stretch of a bond to one of its atoms is too low, by up to about half where that atom is much the lighter. The layer is held still too, so the stretch of a heavy atom's bond to one of its light atoms can be several times too low. The layer's copies are spectators, and whatever the equation names is added to them. Every structure has that same count, which stay whole on the slab but are arranged anew, and its energy is taken against the layer alone, as its own search arranged it, which needn't be the lowest way. What is added can squeeze the spectators into the rest of a small cell, which can cost more than on a wide face at this coverage. Only a metal atom that is added, bare or in a complex, may bond to spectators, and not if one of its ligands is their like. Any other bond to one counts as another species, and so as another step. Whether such a layer would form, or last at a process's temperature, isn't tested here. Each reactant and product is at its lowest found, in a cell of its own with the whole layer. But Ni(CO)4* was sought by landing the free molecule, so a lower form may lie behind a barrier. A path may pass through such a form, and the values still count from the given one.", "the_layer_alone_in_rev-vdW-DF2": {"copies_by_their_bonds": {"I to 1 Si": 6}}, "search": "The learned potential PET-MAD began 18 scans and 40 guesses with the bonds half made, tried tops in 64 further arrangements of the spectators, and refined the lowest. DFT tried 1 of its lowest paths, and a lower one may exist. Moves between sites, of the spectators too, are taken to be faster than the step.", "known_errors": ["Against 15 barriers of small molecules on Ru, Rh, Ir and NiAl, derived from measurements (three are those of functionals that match molecular beams, one of them RPBE), the mean absolute error was 0.41 eV (46% of the mean size) in rev-vdW-DF2, 0.50 (55%) in r²SCAN+rVV10, 0.35 (39%) in optB88-vdW and 0.16 (18%) in RPBE. On average rev-vdW-DF2 put the 7 from the gas 0.56 eV (77%) too low, the 5 splittings on the surface 0.29 eV (31%) too low and the 3 recombinations 0.28 eV (22%) too high. In rev-vdW-DF2, 29 differences between them of over 0.2 eV (0.87 on average) were 58% off, and 86% had the right sign. So rev-vdW-DF2 missed our pass mark (0.2 eV and 25%, with differences under 50% off and 85% right in sign). RPBE met it. Trends between faces are barely tested. No measured case had a halogen, a precursor or a large ligand, or was on Mo or a silicide.", "In all 26 whole reactions that were checked against tabulated enthalpies (of metal halides, carbonyls and RuO₄), all four methods put the way from the gaseous precursor to the film too far uphill, by a mean 1.6 to 1.9 eV a molecule (47% to 57% of the mean size). Their spread doesn't show this error, and how it's shared among the steps is unknown.", "That check is of clean faces. Among spectators only two values were checked, water's binding among O on Ru and CO's barrier to burning among O on Rh (with 0.44 of a layer, against the measured 0.5), and the mean absolute error was 0.18 eV (20% of the mean size) in rev-vdW-DF2, 0.33 (37%) in r²SCAN+rVV10, 0.18 (21%) in optB88-vdW and 0.27 (30%) in RPBE. These are too few for a pass.", "A lower arrangement may exist. A fragment that is no step's reactant has seldom had such a start.", "Of 161 random states and tops on covered faces, a search twice as long from another seed found one lower by over 0.1 eV for 29 (18%), by 1.12 eV at most, and only a higher one for 25. It found one for 1 of the 2 that had none.", "In 14 random cases with no spin in the narrower cells, VASP's r²SCAN+rVV10 gave the saddles' heights over their two ends within 0.008 eV of this program's on average (1.0% of their mean size), and 0.04 eV at worst."], "outcome": "On the lowest proposed path DFT couldn't converge this step's saddle, so the barrier is only an estimate, which may be too high or too low. The top is no stationary point: DFT relaxed it with its reacting coordinates held where PET-MAD's path was highest, and with springs on any other bond within the adsorbate that was about to part. ", "top_above_the_reactants_eV": {"clean": {"rev-vdW-DF2": 0.44, "r²SCAN+rVV10": 0.42, "optB88-vdW": 0.51, "RPBE": 0.98}}, "top_above_the_free_molecule_eV": {"clean": {"rev-vdW-DF2": 0.07, "r²SCAN+rVV10": -0.01, "optB88-vdW": 0.01, "RPBE": 1.18}}, "in_rev-vdW-DF2": {"apart": {"Ni(CO)4*": "it lies clear of the slab"}, "at_the_top": {"bonds_to_the_slab_Å": {"Ni1–Ni(s)": [2.47], "Ni1–Si(s)": [2.63, 2.69, 2.77], "C2–Si(s)": [1.82], "C4–Si(s)": [2.01], "C8–Si(s)": [2.02]}, "own_bonds_Å": {"C2–O3": 1.16, "Ni1–C4": 1.92, "C4–O5": 1.17, "Ni1–C6": 1.78, "C6–O7": 1.14, "Ni1–C8": 1.91, "C8–O9": 1.17}, "bader_charge_e": -1.51, "bader_charges_e": {"Ni1": 0.37, "C2": 0.4, "O3": -1.08, "C4": 0.49, "O5": -1.06, "C6": 1.01, "O7": -1.08, "C8": 0.49, "O9": -1.05}, "work_function_eV": {"the_layer_alone": 5.11, "with_it": 5.12}, "wavenumbers_cm-1": "41i 59 81 87 94 102 110 141 156 199 209 275 289 298 313 334 351 389 405 431 452 478 501 1805 1818 1888 2053", "to_the_nearest_spectators_Å": ["O3–I(l) 2.98", "O3–I(l) 3.30", "O3–I(l) 3.33"], "structure_Å": "Ni1 0.00 0.00 1.50; C2 -2.77 -0.97 1.31; O3 -3.24 -1.14 2.36; C4 1.69 -0.82 1.90; O5 2.22 -1.13 2.90; C6 -0.67 -0.43 3.09; O7 -0.99 -0.63 4.17; C8 0.17 1.86 1.89; O9 0.19 2.54 2.84; Ni(s) 0.08 -0.04 -0.97; Si(s) 1.99 -1.13 -0.07; Si(s) 0.08 2.17 -0.10; Si(s) -1.69 -1.18 -0.14; I(l) -6.22 -1.14 2.41; I(l) -3.86 -4.38 2.45; I(l) -3.77 2.14 2.51"}}, "notes": ["The two faces' tops are bound in unlike ways, so their difference includes a change of path.", "In RPBE the reactant lies above the free molecule at this structure, so barriers and rates from that state mean little there."], "run_times": ["a search for a fragment's layers with the learned potential PET-MAD (119 atoms): 1,634 s on 16 vCPUs (AMD EPYC).", "anneals by molecular dynamics, and relaxations with a learned potential, and not DFT (114 atoms): 97 s on one shared H100.", "relaxations with a learned potential, and not DFT (114 atoms): 1 s on one shared H100.", "rev-vdW-DF2 relaxation of a slab in our DFT code, 5 runs (114 atoms): 87 to 144 s each on 16 vCPUs (AMD EPYC, Intel Xeon).", "rev-vdW-DF2 single point on a slab in our DFT code, with a search for lower electronic states, 4 runs (114 to 123 atoms): 47 to 833 s each on 16 vCPUs (AMD EPYC, Intel Xeon).", "a search for a fragment's poses with the learned potential PET-MAD (117 atoms): 2,075 s on 16 vCPUs (Intel Xeon).", "a search for a step's saddles with the learned potential PET-MAD, 2 runs (117 to 123 atoms): 3,010 to 3,705 s each on 16 vCPUs (AMD EPYC, Intel Xeon).", "a search for a fragment's poses among spectators with the learned potential PET-MAD (123 atoms): 559 s on 16 vCPUs (Intel Xeon).", "rev-vdW-DF2 search for a saddle and its ends in our DFT code, with the learned potential PET-MAD choosing the steps (123 atoms): 3,760 s on 16 vCPUs (AMD EPYC).", "r²SCAN+rVV10 single point on a slab in our DFT code, with a search for lower electronic states, 2 runs (114 to 123 atoms): 243 to 476 s each on 16 vCPUs (AMD EPYC, Intel Xeon).", "optB88-vdW single point on a slab in our DFT code, with a search for lower electronic states, 2 runs (114 to 123 atoms): 95 to 97 s each on 16 vCPUs (AMD EPYC, Intel Xeon).", "RPBE single point on a slab in our DFT code, with a search for lower electronic states, 2 runs (114 to 123 atoms): 74 to 134 s each on 16 vCPUs (AMD EPYC, Intel Xeon).", "rev-vdW-DF2 force constants of an adsorbate by finite differences in our DFT code, 2 runs (123 atoms): 909 to 1,778 s each on 16 vCPUs (Intel Xeon)."]}